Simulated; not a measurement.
{"formula": "SrAgCoF6", "space_group": "P4_2nm", "property": "electric field gradients and quadrupole couplings", "method": {"name": "r²SCAN+U (U = 2.3 eV on Co)", "program": "dft", "known_error": "In our tests on 74 crystals, none a known magnet or with a U, 83 quadrupole couplings lay typically 10% from the measured ones, but small ones can be far off, and in four salts with nearly degenerate d orbitals Fe's Mössbauer splittings were mostly 1.6 to 3 times too large."}, "notes": ["The gradients are for atoms at rest. Vzz is the tensor's principal value of largest size. A coupling is the size of eQVzz/h, for the isotope's tabulated quadrupole moment Q (Stone, IAEA, INDC(NDS)-0833, 2021). A site's number counts its element's sites in the structure's order.", "The gradients are those of the magnetic state, whose order, uneven filling of the orbitals or slight distortion can give a site a gradient or an asymmetry that the structure's symmetry forbids. Where it makes a site's atoms differ, the largest is given. An NQR line leaves out the hyperfine field of that order, which would split it.", "The remaining notes are on the crystal's structure and ground state.", "In our tests on five chlorides and bromides, the gap in r²SCAN with a U was up to 1.5 eV too narrow. We have tested no fluoride, whose gap may be several eV too narrow.", "r²SCAN+U can choose the wrong magnetic order, or give one to a crystal that really has none."], "caution": "The crystal's structure or ground state is in some doubt; see the notes after the results.", "values": {"sites": {"Ag": {"Vzz_1e21_V_per_m2": -4.07, "asymmetry": 0.72}, "Sr": {"Vzz_1e21_V_per_m2": 5.34, "asymmetry": 0.55, "isotope": "87Sr", "quadrupole_coupling_size_MHz": 39.4, "highest_NQR_line_MHz": 6.4}, "Co": {"Vzz_1e21_V_per_m2": 19.8, "asymmetry": 0.08, "Vzz_axis": "at right angles to c (towards a neighbouring F)", "isotope": "59Co", "quadrupole_coupling_size_MHz": 201, "highest_NQR_line_MHz": 43.0}, "F1": {"Vzz_1e21_V_per_m2": 6.72, "asymmetry": 0.24}, "F2": {"Vzz_1e21_V_per_m2": 8.2, "asymmetry": 0.2}, "F3": {"Vzz_1e21_V_per_m2": 8.93, "asymmetry": 0.37}}}, "structure": {"cell": {"a": 5.167, "c": 10.469}, "sites": [["Ag", "2a", 0, 0, 0], ["Sr", "2a", 0, 0, 0.329], ["Co", "2a", 0, 0, 0.6636], ["F", "4c", 0.1792, 0.1792, 0.8017], ["F", "4c", 0.1804, 0.1804, 0.5251], ["F", "4c", 0.2435, 0.2435, 0.1664]], "relaxed_in": "r²SCAN+U (U = 2.3 eV on Co)", "starting_structure": "a calculated one from the Alexandria database"}, "ground_state": {"method": "r²SCAN+U", "program": "dft", "energy_above_hull_meV_per_atom": 59, "magnetic_order": "antiferromagnetic"}, "notes_on_the_results": {"notes": ["Among the atoms of Co, Vzz lies along 2 different directions.", "By Löwdin's projections, Co's d orbitals hold 6.71 electrons, and dxy + dx²−y² − (dxz + dyz)/2 − dz² is +0.75, with z along the axis of Vzz. These counts move charge from anions to cations, so they compare only between sites with like neighbours, and to about 0.03 electron. A positive imbalance makes Vzz more positive, but uneven p orbitals, which aren't counted, often outweigh it.", "The remaining notes are on the crystal's structure and ground state.", "The electrons with a U may settle in several states, and this is the lowest that a search found in this cell."]}, "run_times": {"this_property": ["r²SCAN+U single point with electric field gradients (36 atoms, 75 k-points, spin-polarised): 52 s on 16 vCPUs (Intel Xeon).", "r²SCAN+U single point (36 atoms, 75 k-points, spin-polarised): 64 s on 16 vCPUs (Intel Xeon).", "Together these used 31 vCPU-minutes."]}}